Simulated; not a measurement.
{"formula": "C5H13ClN2O2", "space_group": "P2_1", "property": "spin–orbit splittings at the band edges", "method": {"name": "r²SCAN with spin–orbit coupling", "program": "dft", "known_error": "In our tests on 11 semiconductors with no atom heavier than tellurium, r²SCAN's split-off energies were typically 5% under the measured ones (in Carrier and Wei, arXiv:cond-mat/0403409), while its gaps are usually too narrow, and its spin splittings have had only one test against measurement (Sakano et al., arXiv:1205.3005)."}, "notes": ["The bands, and so the gap, were made self-consistent with spin–orbit coupling, with no atom moved.", "Coordinates of k are in the reciprocal axes of the conventional cell.", "The remaining notes are on the crystal's structure and ground state.", "In a crystal of molecules, the gap in r²SCAN+rVV10 was typically 35 to 45% narrower than by G₀W₀ in our tests."], "values": {"r²SCAN_gap_without_the_coupling_eV": 5.52, "r²SCAN_gap_with_the_coupling_eV": 5.51, "valence_top_at": "near k = (0.42, 0, 0.17)", "conduction_bottom_at": "Γ", "valence_spin_splitting_meV": 8, "conduction_spin_splitting_meV": 0, "conduction_spin_splitting_coefficient_α_eV_Å": "under 0.05"}, "structure": {"cell": {"a": 4.952, "b": 7.889, "c": 9.883, "beta": 96.97}, "sites": [["C", "2a", 0.0234, 0, 0.2423], ["C", "2a", 0.076, 0.2134, 0.5022], ["C", "2a", 0.1374, 0.8447, 0.1794], ["C", "2a", 0.1614, 0.274, 0.366], ["C", "2a", 0.2531, 0.1225, 0.287], ["H", "2a", 0.0082, 0.8394, 0.6933], ["H", "2a", 0.0083, 0.6089, 0.1083], ["H", "2a", 0.079, 0.4618, 0.6707], ["H", "2a", 0.13, 0.5608, 0.8311], ["H", "2a", 0.1647, 0.1834, 0.7667], ["H", "2a", 0.2275, 0.2616, 0.9271], ["H", "2a", 0.2244, 0.8749, 0.086], ["H", "2a", 0.2948, 0.7855, 0.2509], ["H", "2a", 0.3367, 0.5063, 0.4347], ["H", "2a", 0.341, 0.1702, 0.198], ["H", "2a", 0.4165, 0.0575, 0.3516], ["H", "2a", 0.4424, 0.8364, 0.5559], ["H", "2a", 0.4446, 0.4299, 0.2941], ["O", "2a", 0.1755, 0.6925, 0.4936], ["O", "2a", 0.2616, 0.1825, 0.5966], ["N", "2a", 0.0785, 0.2153, 0.8544], ["N", "2a", 0.3917, 0.3953, 0.3888], ["Cl", "2a", 0.403, 0.468, 0.0772]], "relaxed_in": "r²SCAN+rVV10", "starting_structure": "a measured one from the Crystallography Open Database"}, "ground_state": {"method": "r²SCAN+rVV10", "program": "dft", "energy_above_hull_meV_per_atom": 81, "magnetic_order": "none"}, "notes_on_the_results": {"notes": ["Without the coupling, neither edge is a threefold level that lies clear of the other bands, so no split-off energy is given.", "Spins at the valence edge: the band's two branches lie 8.0 meV apart. The edge lies 0.141 Å⁻¹ from the zone-boundary point k = (0.5, 0, 0), where time reversal makes them meet, and 10 meV higher than the band there. That is more than the splitting, so the edge has been moved by something else, and no linear coefficient describes it.", "Spins at the conduction edge: the band's two branches lie within 1 meV of each other. Near Γ they have no splitting that is linear in k, or one with a coefficient under 0.05 eV Å."]}, "run_times": {"this_property": ["r²SCAN single point, 2 runs (46 atoms): 9 s (30 k-points) and 16 s (108 k-points) on 16 vCPUs (AMD EPYC).", "r²SCAN single point with band energies, 3 runs (46 atoms, 30 k-points): from 11 s (bands at 12 k-points) to 19 s (bands at 74 k-points) on 16 vCPUs (AMD EPYC), summing to 47 s.", "r²SCAN+SOC single point with band energies (46 atoms, 30 k-points, with a search for the band edges over many further k-points): 78 s on 16 vCPUs (AMD EPYC).", "Together these used 40 vCPU-minutes."]}}